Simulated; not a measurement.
{"formula": "Ba2PtTiO6", "space_group": "Fm-3m", "property": "refractive index and optical absorption", "method": {"name": "r²SCAN by independent particles, moved to HSE06's gap, without excitons, local fields, phonons or spin–orbit coupling", "program": "dft", "known_error": "In our tests on 54 crystals with direct gaps over 1.2 eV, it missed the refractive index measured below the gap by 3% on average, while Abbe numbers were about a quarter too high, and absorption near the edge was often only half the measured."}, "notes": ["If p, d or f levels of Pt form a band edge, spin–orbit coupling mixes them, which can brighten a weak or forbidden transition, though not one that parity forbids.", "The onsets share the error of HSE06's gap. We have no test on such crystals, and in our tests on nine compounds of Pd, Pt or Ir without moments, none an oxide, fluoride or chloride, HSE06 missed the measured gap by 0.3 eV on average, either way.", "The remaining notes are on the crystal's structure and ground state.", "In our tests on compounds of Rh, Ir, Pd, Pt or Au with oxygen or a halogen, the gap in r²SCAN was typically 30 to 50% narrower than HSE06's, which may itself be too wide."], "caution": "Some of these results are doubtful; see the notes after them.", "structure": {"cell": {"a": 8.018}, "sites": [["Ba", "8c", 0.25, 0.25, 0.25], ["Pt", "4a", 0, 0, 0], ["Ti", "4b", 0.5, 0.5, 0.5], ["O", "24e", 0.2536, 0, 0]], "relaxed_in": "r²SCAN", "starting_structure": "a calculated one from the Alexandria database"}, "values": {"refractive_index_at_long_wavelengths": 2.44, "electronic_permittivity": 5.94, "refractive_index_at_589_nm": 2.58, "abbe_number": null, "onset_of_direct_absorption_at_1_per_μm_eV": 2.66, "onset_above_band_gap_eV": 0.18, "onset_of_direct_absorption_at_10_per_μm_eV": 3.55, "direct_absorption_at_589_nm_per_μm": 0, "efficiency_of_an_ideal_solar_cell_0.5_μm_thick_by_direct_absorption_percent": 9.1}, "ground_state": {"method": "r²SCAN", "program": "dft", "energy_above_hull_meV_per_atom": 19, "magnetic_order": "none"}, "notes_on_the_results": {"notes": ["Every transition is moved up by 1.21 eV, which makes the least direct gap 2.49 eV, as in HSE06. That is also its band gap, to within 0.02 eV.", "The transition across r²SCAN's least direct gap, at X, is forbidden or nearly so: its Kane energy 2|p|²/m is under 0.01 eV. The first transition at that point whose mean Kane energy is 1 eV or more lies 1.79 eV higher.", "Up to 9 eV, the mean ε₂, smoothed, has peaks of 9.3 at 4.5 eV and 8.0 at 6.0 eV.", "The index rises by 0.1557 from 656 to 486 nm, for an Abbe number of 10.2, which doesn't count, since the crystal absorbs at or near those wavelengths.", "Sunlight (AM1.5G) offers 6.5 mA/cm² above the band gap of 2.48 eV, of which a film 500 nm thick on a mirror, with no reflection at its front, absorbs 4.6. With only the radiative loss of a perfect absorber with that gap, a film's efficiency would be 9.1%.", "Spin–orbit coupling, which is left out, narrows the least direct gap by 0.06 eV, and may move the onsets by as much."]}, "run_times": {"this_property": ["HSE06 single point with band energies (10 atoms, 5×5×5 k-mesh, bands at 3 k-points): 18 s on 16 vCPUs (AMD EPYC).", "r²SCAN single point with independent-particle optics, 2 runs (10 atoms, 5×5×5 k-mesh): 7 s (1 k-point for the optics, 34 empty bands) and 70 s (49 empty bands) on 4 vCPUs (AMD EPYC).", "Together these used 9.9 vCPU-minutes."]}}